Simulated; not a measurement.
{"formula": "CaMnSb3", "space_group": "Pbcm", "property": "electric field gradients and quadrupole couplings", "method": {"name": "r²SCAN", "program": "dft", "known_error": "In our tests on 74 crystals, none a known magnet or with a U, 83 quadrupole couplings lay typically 10% from the measured ones, but small ones can be far off, and in four salts with nearly degenerate d orbitals Fe's Mössbauer splittings were mostly 1.6 to 3 times too large."}, "notes": ["The gradients are for atoms at rest. Vzz is the tensor's principal value of largest size. A coupling is the size of eQVzz/h, for the isotope's tabulated quadrupole moment Q (Stone, IAEA, INDC(NDS)-0833, 2021). A site's number counts its element's sites in the structure's order.", "Spin–orbit coupling is left out, which can move the gradients at and beside Sb. In our tests it moved some heavy elements' by next to nothing, and Bi's in Bi₂Se₃ by over half.", "The gradients are those of the magnetic state, whose order, uneven filling of the orbitals or slight distortion can give a site a gradient or an asymmetry that the structure's symmetry forbids. Where it makes a site's atoms differ, the largest is given. An NQR line leaves out the hyperfine field of that order, which would split it.", "The remaining notes are on the crystal's structure and ground state.", "r²SCAN can give a metal moments that are too large, or that the real one lacks, and can choose the wrong order."], "caution": "Some of these results are doubtful; see the notes after them.", "structure": {"cell": {"a": 13.436, "b": 6.108, "c": 6.285}, "sites": [["Ca", "4d", 0.1858, 0.0062, 0.25], ["Mn", "4c", 0.5946, 0.25, 0], ["Sb", "4c", 0.9957, 0.25, 0], ["Sb", "4d", 0.2841, 0.4892, 0.25], ["Sb", "4d", 0.4338, 0.1333, 0.25]], "relaxed_in": "r²SCAN", "starting_structure": "a calculated one from the Alexandria database"}, "values": {"sites": {"Ca": {"Vzz_1e21_V_per_m2": -0.58, "asymmetry": 0.94, "isotope": "43Ca", "quadrupole_coupling_size_MHz": 0.57, "highest_NQR_line_MHz": 0.111}, "Mn": {"Vzz_1e21_V_per_m2": 2.47, "asymmetry": 0.59, "isotope": "55Mn", "quadrupole_coupling_size_MHz": 19.7, "highest_NQR_line_MHz": 5.59}, "Sb1": {"Vzz_1e21_V_per_m2": -42.0, "asymmetry": 0.03, "Vzz_axis": "along a", "isotope": "121Sb", "quadrupole_coupling_size_MHz": 551, "highest_NQR_line_MHz": 165}, "Sb2": {"Vzz_1e21_V_per_m2": 28.3, "asymmetry": 0.17, "Vzz_axis": "towards a neighbouring Sb", "isotope": "121Sb", "quadrupole_coupling_size_MHz": 371, "highest_NQR_line_MHz": 111}, "Sb3": {"Vzz_1e21_V_per_m2": 19.3, "asymmetry": 0.75, "Vzz_axis": "towards a neighbouring Sb", "isotope": "121Sb", "quadrupole_coupling_size_MHz": 253, "highest_NQR_line_MHz": 69.7}}}, "ground_state": {"method": "r²SCAN", "program": "dft", "energy_above_hull_meV_per_atom": 61, "magnetic_order": "antiferromagnetic"}, "notes_on_the_results": {"notes": ["By Löwdin's projections, Sb1's p orbital along the axis of Vzz holds 1.50 electrons, and the two across it 1.00 each on average; Sb2's p orbital along the axis of Vzz holds 1.06 electrons, and the two across it 1.40 each on average; Sb3's p orbital along the axis of Vzz holds 1.03 electrons, and the two across it 1.27 each on average. These counts move charge from anions to cations, so they compare only between sites with like neighbours, and to about 0.03 electron. In our tests such counts followed large changes of a gradient, but not always those of about 10%.", "At Ca and Mn, a coarser mesh of k-points may change the gradient by up to a quarter, or by 0.04 × 10²¹ V/m² where it is small.", "Where the asymmetry is near 1, Vzz's sign and axis say little.", "The remaining notes are on the crystal's structure and ground state.", "Against the structure on which the magnetic orders were first compared, the lowest one's relaxation strains the crystal by up to 1.7% and shifts atoms by up to 0.05 Å."]}, "run_times": {"this_property": ["r²SCAN single point with electric field gradients, 2 runs (20 atoms, spin-polarised): 2.5 min (360 k-points) and 2.9 min (180 k-points) on 16 vCPUs.", "r²SCAN single point (20 atoms, 180 k-points, spin-polarised): 1.8 min on 16 vCPUs (AMD EPYC).", "Together these used 1.9 vCPU-hours."]}}